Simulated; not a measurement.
{"formula": "In4Br7", "space_group": "C2/c", "property": "relaxed structure and formation energy", "method": {"name": "r²SCAN+rVV10", "program": "dft"}, "notes": ["A learned potential took the relaxation's first steps, and DFT finished it. No distortion of lower symmetry was looked for, except any that an order of spins or orbitals brings, so the crystal may be unstable against one.", "The hull is built from a list of measured and predicted phases of these elements, in the same method. Most of those were relaxed by a learned potential and then loosely by DFT, which in a few left the potential's cell as it was.", "A label such as In1 counts that element's sites, in the structure's order.", "The formation energy is relative to fcc In and solid Br₂.", "The gap of a halide in r²SCAN+rVV10 is typically 25 to 35% too narrow, by our tests."], "values": {"formation_energy_eV_per_atom": -0.861, "energy_above_hull_meV_per_atom": 28, "cohesive_energy_eV_per_atom": 2.77, "band_gap_eV": 2.33, "gap_is_direct": false, "least_direct_gap_eV": 2.37, "density_g_per_cm3": 4.52, "volume_Å3_per_atom": 34.05, "magnetic_order": "none", "dimensions_of_bonding": 3, "is_polar": false, "nearest_neighbours_Å": {"In–Br": 2.5}, "neighbours": {"In1": "6 Br (4 at 2.68 and 2 at 2.70 Å) [InBr₆ octahedron]", "In2": "8 Br at 3.35 to 3.64 Å", "In3": "6 Br at 3.25 to 3.45 Å [4 more Br at 4.14 to 4.22 Å]", "In4": "4 Br at 2.50 to 2.54 Å [InBr₄ tetrahedron, angles 104 to 114°]", "In5": "7 Br at 3.17 to 3.57 Å [2 more Br at 4.18 to 4.30 Å]", "Br1 and Br6": "3 In (1 at 2.51 to 2.52 and 2 at 3.42 to 3.54 Å)", "Br2, Br5 and Br7": "4 In (1 at 2.68 to 2.70 and 3 at 3.17 to 3.45 Å)", "Br3": "3 In (1 at 2.50, 1 at 3.57 and 1 at 3.64 Å)", "Br4": "3 In (1 at 2.54, 1 at 3.35 and 1 at 3.40 Å)"}, "shortest_distances_of_other_pairs_Å": {"In–In": 3.87}, "lowest_mixture_of_other_formulas": [{"formula": "In7Br9", "space_group": "Pa-3", "share_of_atoms": 0.606, "formation_energy_eV_per_atom": -0.812, "structure_is_from": "the Materials Project"}, {"formula": "InBr3", "space_group": "C2/m", "share_of_atoms": 0.394, "formation_energy_eV_per_atom": -1.007, "structure_is_from": "the Materials Project"}], "energy_above_that_mixture_meV_per_atom": 28}, "measured": ["Measured on In4Br7 (R-3m): volume 35.09 Å³/atom (diffraction)."], "structure": {"cell": {"a": 13.104, "b": 7.484, "c": 30.871, "beta": 98.24}, "sites": [["In", "4c", 0.25, 0.25, 0], ["In", "4e", 0, 0.1934, 0.25], ["In", "8f", 0.0734, 0.2491, 0.4715], ["In", "8f", 0.1404, 0.2244, 0.6829], ["In", "8f", 0.2102, 0.2444, 0.8734], ["Br", "8f", 0.0156, 0.0109, 0.1492], ["Br", "8f", 0.0682, 0.3028, 0.9493], ["Br", "8f", 0.0738, 0.4696, 0.1626], ["Br", "8f", 0.1579, 0.1602, 0.7643], ["Br", "8f", 0.1589, 0.0257, 0.05], ["Br", "8f", 0.1851, 0.32, 0.34], ["Br", "8f", 0.2091, 0.4725, 0.5506]], "relaxed_in": "r²SCAN+rVV10", "before_relaxation": {"source": "a calculated one from the Materials Project", "space_group": "C2/c", "cell": {"a": 13.373, "b": 7.581, "c": 31.685, "beta": 98.2}, "sites": [["In", "4c", 0.25, 0.25, 0], ["In", "4e", 0, 0.1835, 0.25], ["In", "8f", 0.075, 0.2491, 0.4757], ["In", "8f", 0.141, 0.226, 0.6847], ["In", "8f", 0.2088, 0.246, 0.8743], ["Br", "8f", 0.0167, 0.0029, 0.1508], ["Br", "8f", 0.0717, 0.3079, 0.9501], ["Br", "8f", 0.0776, 0.4698, 0.1652], ["Br", "8f", 0.1552, 0.1585, 0.764], ["Br", "8f", 0.1582, 0.0343, 0.0497], ["Br", "8f", 0.1871, 0.3234, 0.337], ["Br", "8f", 0.2143, 0.4735, 0.5496]]}}, "notes_on_the_results": {"notes": ["Through its 4 to 8 Br, each In shares faces with 0 to 2 In, edges with 1 to 6 In, and corners with 0 to 12 In.", "Another structure of this formula, one from the Materials Project in space group R-3m, lies 7 meV per atom above the crystal.", "The relaxed crystal is itself among the listed phases, one from the Materials Project, and the Materials Project or the COD lists a sample in its space group.", "No moments survive from a start with parallel spins.", "The band gap is indirect, from a point near k = (0.5, 0, −0.33) to Γ. At their nearest, the two edges' k-points lie 0.24 Å⁻¹ apart. The least direct gap lies at Γ. Here k is in the reciprocal axes of the conventional cell."], "on_the_method": {"known_error": "On compounds with a large volume per atom in our tests, it missed measured formation enthalpies by 0.06 eV per atom and volumes by 1.7% on average. Its competing phases and elements may have used any of our builds. Put on one zero, their energies agreed within 0.13 meV per atom in nine of ten, but about one magnetic run in fifty ended in another state."}}, "run_times": {"relaxation_and_ground_state": ["The learned potential PET-MAD, first guess at the structure, which DFT may not use (44 atoms): 13 s on 4 vCPUs (AMD EPYC).", "r²SCAN+rVV10 single point (44 atoms, 9 k-points, spin-polarised): 17 s on 16 vCPUs (AMD EPYC).", "r²SCAN+rVV10 relaxation, 2 runs (44 atoms): 25 s (30 k-points, 2 steps) and 32 s (9 k-points, 8 steps) on 16 vCPUs (AMD EPYC).", "r²SCAN+rVV10 single point with band energies, 3 runs (44 atoms, 9 k-points): from 14 s (bands at 11 k-points) to 29 s (bands at 23 k-points) on 16 vCPUs (AMD EPYC), summing to 71 s.", "Together these used 40 vCPU-minutes."]}}